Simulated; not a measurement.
{"formula": "CaNiCuGe2", "space_group": "I-4m2", "property": "electric field gradients and quadrupole couplings", "method": {"name": "r²SCAN", "program": "our DFT code", "known_error": "In our tests on 74 crystals, 83 quadrupole couplings of various elements lay typically 10% from the measured ones, and within 25% four times in five, though small ones can be far off."}, "notes": ["The gradients are for atoms at rest. Vzz is the tensor's principal value of largest size. A coupling is the size of eQVzz/h, for the isotope's tabulated quadrupole moment Q (Stone, IAEA, INDC(NDS)-0833, 2021).", "The gradient at Ni is less sure than the known error says. In our repeats of gradients over 0.3 × 10²¹ V/m² that passed our other checks, our DFT code's and VASP's sizes differed by over a quarter at 17 of 48 sites of Ni and 12 of 44 of Ir, against 4% of all others."], "caution": "Some of these results are doubtful; see the notes after them.", "values": {"sites": {"Ca": {"Vzz_1e21_V_per_m2": -0.22, "asymmetry": 0.0, "isotope": "43Ca", "quadrupole_coupling_size_MHz": 0.214, "highest_NQR_line_MHz": 0.046}, "Ni": {"Vzz_1e21_V_per_m2": 0.28, "asymmetry": 0.0, "isotope": "61Ni", "quadrupole_coupling_size_MHz": 1.11, "highest_NQR_line_MHz": 0.554}, "Cu": {"Vzz_1e21_V_per_m2": 0.99, "asymmetry": 0.0, "Vzz_axis": "along c", "isotope": "63Cu", "quadrupole_coupling_size_MHz": 5.29, "highest_NQR_line_MHz": 2.64}, "Ge": {"Vzz_1e21_V_per_m2": 7.32, "asymmetry": 0.35, "isotope": "73Ge", "quadrupole_coupling_size_MHz": 34.7, "highest_NQR_line_MHz": 5.73}}}, "structure": {"cell": {"a": 4.098, "c": 9.994}, "sites": [["Ca", "2a", 0, 0, 0], ["Ni", "2c", 0, 0.5, 0.25], ["Cu", "2d", 0, 0.5, 0.75], ["Ge", "4e", 0, 0, 0.3718]], "relaxed_in": "r²SCAN", "starting_structure": "a calculated one from the Open Quantum Materials Database"}, "ground_state": {"method": "r²SCAN", "program": "our DFT code", "energy_above_hull_meV_per_atom": 17, "magnetic_order": "none"}, "notes_on_the_results": {"notes": ["By Löwdin's projections, Cu's d orbitals hold 9.69 electrons, and dxy + dx²−y² − (dxz + dyz)/2 − dz² is 0.00, with z along the axis of Vzz. These counts move charge from anions to cations, so they compare only between sites with like neighbours, and to about 0.03 electron. A positive imbalance makes Vzz more positive, but uneven p orbitals, which aren't counted, often outweigh it.", "At Ca, Ni and Ge, a coarser mesh of k-points may change the gradient by up to a quarter, or by 0.04 × 10²¹ V/m² where it is small."]}, "run_times": {"this_property": ["Our DFT code, r²SCAN single point with electric field gradients, 2 runs (5 atoms): 31 s (2,304 k-points) and 50 s (4,800 k-points) on 4 vCPUs (AMD EPYC).", "Our DFT code, r²SCAN single point (5 atoms, 1,125 k-points): 29 s on 4 vCPUs (AMD EPYC).", "Together these used 7.3 vCPU-minutes."]}}